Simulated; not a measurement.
{"formula": "CuAuSn", "space_group": "I4/mmm", "property": "pair of antisites", "of": {"defect": "Au and Cu on each other's sites", "charge": 0}, "method": {"name": "r²SCAN supercell, relaxed in a fixed cell", "program": "dft", "known_error": "It wasn't checked against measurement; in our tests larger cells changed it by up to 0.52 eV, and may change it by more where the two atoms aren't neighbours or leave their sites."}, "notes": ["Two nearby atoms of unlike elements, from among Au, Cu and Sn, were exchanged in a supercell of 54 atoms that repeats every 10.8 Å, and all atoms were relaxed in the fixed cell.", "The values leave out spin–orbit coupling."], "structure": {"cell": {"a": 4.109, "c": 12.839}, "sites": [["Cu", "4c", 0, 0.5, 0], ["Au", "4e", 0, 0, 0.1312], ["Sn", "4e", 0, 0, 0.3451]], "relaxed_in": "r²SCAN", "starting_structure": "a calculated one from the Materials Project"}, "values": {"energy_to_exchange_two_nearby_atoms_eV": 0.4}, "ground_state": {"method": "r²SCAN", "program": "dft", "energy_above_hull_meV_per_atom": 24, "magnetic_order": "none"}, "notes_on_the_results": {"notes": ["The cheapest pair is Au–Cu (2.66 Å), whose exchange takes 0.40 eV.", "The mean distance to the atoms that were nearest to each site goes from 2.78 to 2.72 Å with Cu on Au's site (1 Au, 3 Cu and 5 Sn, which end at 2.50 to 3.03 Å) and from 2.81 to 2.86 Å with Au on Cu's site (5 Cu, 3 Au and 4 Sn, which end at 2.62 to 3.00 Å). Those atoms are each site's nearest before the swap, and needn't be so afterwards.", "A learned potential (PET-OMat) gave DFT its first guesses, and found no other low minimum by pushing the atoms around this pair, leaving aside any in which it goes back. Also relaxed: Au–Sn (2.75 Å), 0.36 eV higher; Au–Sn (2.92 Å), 0.46 eV higher. That comparison is only on the relaxation's coarser k-points. A further pair was relaxed only with that potential, which puts Cu–Sn (2.86 Å) higher, though it can misrank them."]}, "run_times": {"this_property": ["The learned potential PET-OMat, relaxations of a supercell with an antisite pair (54 atoms, 4 defect positions): 25 s on 16 vCPUs (AMD EPYC).", "r²SCAN relaxation in a fixed cell, 4 runs (54 atoms, 3×3×3 k-mesh): from 71 s (4 steps) to 3.0 min (5 steps) on 16 vCPUs (Intel Xeon), summing to 7.1 min.", "r²SCAN single point, 7 runs (54 atoms): from 77 s (3×3×3 k-mesh, spin-polarised) to 6.6 min (192 k-points) on 16 vCPUs, summing to 16 min.", "r²SCAN single point, 2 runs (6 atoms): 10 s (243 k-points) and 35 s (1,728 k-points) on 4 vCPUs (Intel Xeon).", "Together these used 6.5 vCPU-hours.", "Its runs, timed or not, include those on the perfect crystal."]}}